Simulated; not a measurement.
{"material": "amorphous SiO₂/largely crystalline HfO₂ with an oxide layer of 50% Bi and 50% Ge", "family": "dipole layers between amorphous silica and largely crystalline hafnia", "design": {"dopant": "Ge", "codopant": "Bi", "share": 50}, "added_cations_1e14_per_cm2": {"Bi": 3.63, "Ge": 3.63}, "method": "Learned potentials made this structure. NEP89 quenched the two films, and PET-MAD relaxed them, and then, with every mass set to 25 u, melted the middle of the stack at 5000 K, held it at 3200 K for 4.5 ps, cooled it to 1400 K in 9 ps and then to 100 K, and relaxed it. r²SCAN at 500 eV (PAW, Γ point, dipole correction) then relaxed it for up to 12 steps, towards 0.12 eV/Å. Atoms tagged 0 stayed where the potentials put them, and those tagged 2 moved as one body. The undoped stacks' and crystalline oxides' values were calculated beforehand in the DFT code, with the same PAW files. A threshold shift is the vacuum step of a blank, which is the same stack with a layer of HfO₂, less this stack's.", "check_against_measurements": "This method missed its check: for six elements, differences between mean shifts were 0.32 V off, where 0.25 was allowed and predicting no change gives 0.44. That supports a large change's direction, and not its size. The other quantities are unchecked. No measured shift was compared for Bi. No measured shift was compared for Ge.", "limits": "There is no silicon channel, gate metal or fixed charge, and the layer was put at the interface by hand. The potentials have no explicit long-range electrostatics. PET-MAD's energies favour large dipoles more than r²SCAN's do, so it probably exaggerates differences between layers. The slab's free faces can set its gap. The melt's height is fixed by an assumed volume for each oxide, which the added thickness mostly repeats.", "note": "This is one small glass. Its step scatters from glass to glass by 0.6 to 1.2 V, depending on the layer, so only the mean of many is a prediction. A state's shares are as the DFT code divides it among the atoms, and another division would give other shares.", "zero_of_the_shifts": "The blank only adds HfO₂ to HfO₂, which should shift nothing, yet its vacuum step lies 0.26 ± 0.05 V from that of the stack with no layer, for an unknown cause. So the zero of these shifts is unsure by about that much, and those from the blank were mostly more negative than the measured ones.", "threshold_shift_of_all_cells_V": {"mean": -0.493, "standard_error": 0.067, "cells": 128, "mean_from_the_stack_with_no_layer": -0.228}, "r2SCAN": {"vacuum_step_hafnia_less_silica_eV": -0.34, "slab_gap_eV": 4.053, "highest_filled_state_shares": {"Si": 0.02, "O": 0.96, "Hf": 0.0, "Bi": 0.0, "Ge": 0.02}, "lowest_empty_state_shares": {"Si": 0.01, "O": 0.47, "Hf": 0.25, "Bi": 0.26, "Ge": 0.01}, "threshold_shift_V": -0.056, "largest_force_left_eV_per_angstrom": 0.085, "dopants": {"Bi": {"effective_coordination_number": 3.85, "oxygen_bond_angstrom": 2.22, "share_of_its_oxygens_on_Si": 0.53, "share_of_its_oxygens_on_Hf": 0.6}, "Ge": {"effective_coordination_number": 4.36, "oxygen_bond_angstrom": 1.798, "share_of_its_oxygens_on_Si": 0.53, "share_of_its_oxygens_on_Hf": 0.4}}, "Si_O_Si_bridges": 38, "oxygens_on_one_Si": 20, "O_O_bonds": 0}, "structure_from_the_learned_potentials": {"cell_angstrom": [10.5, 10.5, 30.0], "elements": "Si O O Si Si Si Si O O Si Si O Si O O O O O O Si O O Si O O O O Si O Si O Si O O O O O O Si O O O Si O Si O Si Si O Si O Si Si O O Si O O O O O O O Si O Si O O O O O O O O O O Hf O O O O O O Hf Hf O Hf Hf Hf Hf O Hf O O Hf Hf Hf O O O O O O Hf Hf O O O O O O O Hf O O Hf O O O O O Hf O Hf O O O O O O O Hf O Hf O Hf Hf O O O Hf O Hf Hf O O O Bi Bi Ge O O O Ge Ge O O Bi Ge O O Bi O O O O", "tags": "1110011111001010100011011001101010001010101110000111001010011011011101011112112112111111121112112111212211211121221112212111221212211211211122111111111111111111111111", "positions_angstrom": [[3.006, 0.199, 10.463], [4.111, 4.036, 10.65], [4.433, 8.145, 11.412], [3.596, 3.694, 6.42], [5.059, 10.08, 8.24], [7.812, 4.579, 11.669], [4.652, 4.328, 12.17], [9.66, 8.209, 10.371], [1.479, 10.007, 10.701], [9.96, 2.341, 16.79], [6.963, 6.134, 8.007], [6.933, 4.547, 8.298], [10.297, 9.71, 10.705], [4.485, 0.013, 5.029], [3.729, 0.115, 11.931], [4.47, 0.942, 7.544], [3.946, 3.447, 18.144], [0.477, 1.61, 7.687], [4.698, 9.013, 7.092], [1.615, 8.083, 6.879], [8.9, 4.194, 12.842], [10.436, 5.892, 9.1], [4.222, 6.594, 6.373], [0.541, 4.499, 11.266], [7.892, 3.418, 10.553], [10.227, 4.294, 7.029], [6.672, 10.283, 8.406], [4.905, 9.502, 12.266], [4.434, 1.932, 15.755], [5.058, 1.201, 6.026], [0.317, 9.419, 18.066], [3.952, 9.093, 5.628], [9.869, 0.121, 9.461], [4.401, 7.62, 5.092], [2.312, 8.982, 5.669], [0.42, 6.954, 6.806], [3.94, 5.707, 12.64], [8.428, 6.353, 7.305], [4.145, 2.961, 9.417], [5.656, 6.439, 7.115], [0.722, 5.228, 13.782], [4.059, 3.789, 7.967], [5.27, 8.438, 15.258], [3.111, 1.732, 9.863], [7.109, 3.178, 9.159], [4.502, 2.638, 5.576], [7.608, 0.792, 7.507], [0.862, 3.185, 7.504], [8.03, 2.126, 8.379], [8.216, 7.379, 10.465], [0.439, 2.623, 13.113], [1.115, 5.119, 9.91], [9.959, 5.845, 7.545], [2.048, 3.235, 6.404], [6.344, 10.255, 12.16], [10.395, 0.1, 7.94], [7.157, 7.17, 9.23], [1.39, 3.783, 8.93], [3.802, 5.15, 5.771], [4.034, 9.856, 9.481], [8.987, 7.904, 13.345], [8.996, 0.065, 7.078], [2.247, 3.746, 16.068], [5.934, 2.448, 16.032], [0.916, 9.347, 7.679], [0.094, 4.163, 12.757], [5.693, 2.451, 9.454], [6.285, 4.598, 12.202], [6.688, 1.162, 6.191], [2.249, 6.253, 10.38], [2.917, 7.122, 7.287], [8.452, 5.899, 11.046], [0.842, 8.308, 20.305], [1.564, 3.273, 20.139], [8.846, 1.372, 17.487], [6.717, 0.218, 24.971], [4.796, 1.699, 18.94], [2.802, 1.066, 18.524], [8.647, 5.994, 23.331], [9.277, 2.526, 20.04], [3.132, 8.298, 18.916], [9.911, 3.954, 22.589], [2.038, 9.956, 14.972], [9.162, 8.41, 19.009], [0.334, 9.778, 16.063], [6.279, 1.742, 17.499], [2.188, 6.613, 19.881], [5.894, 5.824, 20.18], [0.169, 2.309, 21.53], [5.245, 5.794, 23.84], [9.019, 7.576, 21.109], [5.62, 2.195, 22.069], [3.862, 5.324, 20.315], [3.557, 9.385, 23.799], [4.689, 8.869, 20.077], [10.277, 5.928, 22.055], [7.584, 7.572, 22.624], [3.468, 10.219, 20.891], [8.961, 8.674, 16.274], [2.186, 5.655, 18.126], [6.629, 4.795, 24.814], [0.981, 7.73, 15.54], [0.349, 7.495, 23.094], [5.477, 9.836, 23.78], [1.975, 2.892, 18.114], [6.33, 7.796, 20.515], [7.391, 2.66, 22.881], [6.235, 6.007, 22.184], [6.472, 2.046, 20.148], [3.434, 7.614, 21.397], [1.969, 2.457, 22.715], [0.214, 5.678, 20.067], [2.721, 0.529, 22.543], [6.043, 7.865, 23.951], [8.638, 6.552, 18.316], [9.146, 4.574, 19.196], [4.064, 2.42, 20.781], [6.362, 0.25, 22.163], [4.603, 4.081, 22.817], [9.029, 10.089, 20.348], [3.49, 6.526, 24.342], [2.954, 3.957, 21.653], [9.571, 3.111, 15.426], [7.216, 5.544, 16.829], [8.526, 9.251, 23.242], [9.87, 0.786, 22.686], [2.14, 7.781, 12.953], [8.882, 2.381, 24.92], [0.012, 3.542, 17.812], [1.818, 5.62, 22.308], [4.437, 1.272, 23.367], [8.008, 1.018, 19.343], [0.846, 1.43, 16.784], [8.159, 0.91, 23.801], [7.394, 9.445, 14.375], [10.176, 9.33, 21.966], [8.283, 4.037, 24.015], [9.478, 0.388, 15.154], [1.048, 0.566, 20.804], [7.827, 9.701, 18.248], [2.44, 7.653, 23.098], [1.436, 9.584, 22.847], [7.546, 10.438, 16.274], [1.838, 9.935, 19.386], [7.044, 1.652, 15.15], [5.734, 9.538, 16.317], [5.728, 6.043, 18.137], [0.297, 5.504, 15.786], [3.843, 5.207, 16.83], [8.236, 7.758, 14.892], [3.811, 7.676, 15.607], [5.408, 10.325, 19.072], [8.048, 4.045, 17.657], [2.425, 8.27, 14.611], [7.906, 9.296, 12.617], [4.226, 3.201, 13.221], [9.39, 10.22, 12.01], [8.93, 1.886, 13.705], [3.155, 6.974, 11.746], [7.555, 4.801, 20.312], [4.73, 9.027, 13.828], [2.823, 2.226, 14.474], [7.258, 8.157, 11.464], [8.674, 6.081, 15.443], [6.447, 7.226, 15.314], [6.021, 4.084, 15.97]]}, "structure_after_r2SCAN": {"cell_angstrom": [10.5, 10.5, 30.0], "elements": "Si O O Si Si Si Si O O Si Si O Si O O O O O O Si O O Si O O O O Si O Si O Si O O O O O O Si O O O Si O Si O Si Si O Si O Si Si O O Si O O O O O O O Si O Si O O O O O O O O O O Hf O O O O O O Hf Hf O Hf Hf Hf Hf O Hf O O Hf Hf Hf O O O O O O Hf Hf O O O O O O O Hf O O Hf O O O O O Hf O Hf O O O O O O O Hf O Hf O Hf Hf O O O Hf O Hf Hf O O O Bi Bi Ge O O O Ge Ge O O Bi Ge O O Bi O O O O", "tags": "1110011111001010100011011001101010001010101110000111001010011011011101011112112112111111121112112111212211211121221112212111221212211211211122111111111111111111111111", "positions_angstrom": [[2.998, 0.18, 10.468], [4.108, 4.013, 10.661], [4.375, 8.12, 11.4], [3.596, 3.694, 6.42], [5.059, 10.08, 8.24], [7.782, 4.544, 11.688], [4.625, 4.287, 12.195], [9.644, 8.183, 10.365], [1.466, 9.987, 10.703], [9.845, 2.128, 16.822], [6.963, 6.134, 8.007], [6.933, 4.547, 8.298], [10.281, 9.682, 10.713], [4.485, 0.013, 5.029], [3.708, 0.087, 11.943], [4.47, 0.942, 7.544], [3.83, 3.181, 18.192], [0.477, 1.61, 7.687], [4.698, 9.013, 7.092], [1.615, 8.083, 6.879], [8.865, 4.13, 12.85], [10.41, 5.873, 9.108], [4.222, 6.594, 6.373], [0.515, 4.444, 11.271], [7.868, 3.404, 10.553], [10.227, 4.294, 7.029], [6.672, 10.283, 8.406], [4.867, 9.452, 12.283], [4.359, 1.742, 15.737], [5.058, 1.201, 6.026], [0.195, 9.2, 18.083], [3.952, 9.093, 5.628], [9.867, 0.103, 9.466], [4.401, 7.62, 5.092], [2.312, 8.982, 5.669], [0.42, 6.954, 6.806], [3.932, 5.682, 12.646], [8.428, 6.353, 7.305], [4.14, 2.95, 9.419], [5.656, 6.439, 7.115], [0.696, 5.072, 13.814], [4.059, 3.789, 7.967], [5.178, 8.274, 15.233], [3.107, 1.72, 9.871], [7.101, 3.176, 9.154], [4.502, 2.638, 5.576], [7.608, 0.792, 7.507], [0.862, 3.185, 7.504], [8.03, 2.126, 8.379], [8.209, 7.345, 10.472], [0.35, 2.505, 13.072], [1.086, 5.093, 9.923], [9.959, 5.845, 7.545], [2.048, 3.235, 6.404], [6.312, 10.196, 12.197], [10.395, 0.1, 7.94], [7.155, 7.154, 9.233], [1.39, 3.783, 8.93], [3.802, 5.15, 5.771], [4.036, 9.854, 9.481], [8.93, 7.78, 13.343], [8.996, 0.065, 7.078], [2.158, 3.513, 16.094], [5.844, 2.258, 16.094], [0.916, 9.347, 7.679], [0.047, 4.061, 12.747], [5.688, 2.442, 9.441], [6.26, 4.55, 12.236], [6.688, 1.162, 6.191], [2.226, 6.211, 10.382], [2.917, 7.122, 7.287], [8.422, 5.866, 11.065], [0.623, 8.041, 20.299], [1.39, 2.973, 20.203], [8.724, 1.159, 17.502], [6.531, -0.11, 25.028], [4.651, 1.406, 18.989], [2.64, 0.809, 18.588], [8.46, 5.666, 23.388], [9.12, 2.245, 20.069], [2.959, 7.996, 18.974], [9.725, 3.626, 22.646], [1.932, 9.76, 15.009], [9.068, 8.178, 19.058], [0.226, 9.605, 16.081], [6.148, 1.522, 17.561], [2.007, 6.309, 19.928], [5.716, 5.508, 20.251], [-0.015, 1.989, 21.59], [5.058, 5.467, 23.897], [8.838, 7.273, 21.175], [5.432, 1.872, 22.13], [3.678, 5.021, 20.379], [3.371, 9.058, 23.856], [4.524, 8.568, 20.124], [10.088, 5.604, 22.124], [7.397, 7.245, 22.682], [3.297, 9.905, 20.943], [8.877, 8.49, 16.253], [2.045, 5.333, 18.191], [6.443, 4.468, 24.871], [0.895, 7.507, 15.556], [0.163, 7.167, 23.152], [5.291, 9.509, 23.837], [1.847, 2.648, 18.175], [6.135, 7.482, 20.61], [7.204, 2.333, 22.938], [6.06, 5.66, 22.236], [6.312, 1.721, 20.212], [3.228, 7.318, 21.445], [1.782, 2.13, 22.772], [0.05, 5.401, 20.128], [2.535, 0.201, 22.6], [5.856, 7.537, 24.008], [8.524, 6.326, 18.347], [9.006, 4.308, 19.226], [3.89, 2.105, 20.832], [6.176, -0.078, 22.22], [4.416, 3.753, 22.874], [8.864, 9.81, 20.398], [3.304, 6.198, 24.4], [2.77, 3.637, 21.725], [9.514, 2.931, 15.458], [7.114, 5.391, 16.884], [8.339, 8.924, 23.299], [9.683, 0.458, 22.743], [2.067, 7.685, 12.942], [8.695, 2.054, 24.977], [-0.104, 3.302, 17.866], [1.631, 5.292, 22.365], [4.251, 0.944, 23.424], [7.866, 0.753, 19.365], [0.72, 1.204, 16.83], [7.973, 0.582, 23.858], [7.322, 9.29, 14.378], [9.986, 9.01, 22.035], [8.097, 3.709, 24.073], [9.411, 0.221, 15.12], [0.898, 0.267, 20.872], [7.732, 9.469, 18.25], [2.254, 7.325, 23.155], [1.249, 9.256, 22.904], [7.452, 10.241, 16.279], [1.696, 9.66, 19.438], [6.982, 1.496, 15.219], [5.64, 9.355, 16.317], [5.611, 5.824, 18.208], [0.186, 5.307, 15.803], [3.738, 4.942, 16.893], [8.15, 7.576, 14.874], [3.732, 7.491, 15.56], [5.228, 10.018, 19.098], [7.963, 3.861, 17.632], [2.318, 8.082, 14.626], [7.87, 9.209, 12.639], [4.174, 3.17, 13.249], [9.365, 10.149, 12.031], [8.868, 1.768, 13.723], [3.127, 6.929, 11.749], [7.402, 4.519, 20.323], [4.669, 8.929, 13.824], [2.784, 2.097, 14.446], [7.227, 8.117, 11.45], [8.57, 5.899, 15.45], [6.36, 7.068, 15.288], [5.902, 3.899, 16.058]]}, "run_times": ["melt and quench of 2 cells with the learned potential PET-MAD, 64 runs (166 atoms): 2,166 to 7,622 s each on 4 vCPUs (AMD EPYC, Intel Xeon).", "r²SCAN relaxation, 128 runs (166 atoms): 136 to 1,329 s each on 16 vCPUs (AMD EPYC, Intel Xeon).", "HSE06 single point, 4 runs (166 atoms): 404 to 640 s each on 16 vCPUs (AMD EPYC, Intel Xeon)."]}